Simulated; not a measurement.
{"formula": "LaEu2Pt3Pb3", "space_group": "Amm2", "property": "plasma frequency and Fermi velocity", "method": {"name": "r²SCAN", "program": "The DFT code and BoltzTraP2 26.3.1", "known_error": "In our tests on 28 metals, its plasma frequencies missed the measured ones by 13% in the median and were mostly too high, most of all in the magnets Fe and FeSn, at 1.7 and 2.6 times the measured."}, "notes": ["BoltzTraP2 interpolated the bands from 572 irreducible k-points. The sums over the Fermi surface are at 300 K, without spin–orbit coupling. The plasma frequency is Drude's, unscreened. All electrons are taken to have one mean free path λ, which isn't calculated. Correlations that make electrons heavier are left out.", "These are the figures of the magnetic order that is given, and can change much with that order.", "The remaining notes are on the crystal's structure and ground state.", "r²SCAN puts Eu's filled 4f levels too high, which narrows the gap of a compound of divalent Eu or closes it, and its volume can be 5% too small.", "r²SCAN can choose the wrong magnetic order in a metal."], "values": {"plasma_frequency_eV": 2.15, "rms_fermi_velocity_1e5_m_per_s": 2.08, "resistivity_times_mean_free_path_1e-16_ohm_m2": 25.4, "lowest_plasma_frequency_eV": 1.62, "highest_plasma_frequency_eV": 2.92, "resistivity_times_mean_free_path_along_best_axis_1e-16_ohm_m2": 14.6, "resistivity_times_mean_free_path_along_worst_axis_1e-16_ohm_m2": 42.3}, "structure": {"cell": {"a": 4.155, "b": 13.52, "c": 7.864}, "sites": [["La", "2a", 0, 0, 0], ["Eu", "4d", 0, 0.2045, 0.3827], ["Pt", "2a", 0, 0, 0.5952], ["Pt", "4e", 0.5, 0.1615, 0.082], ["Pb", "2b", 0.5, 0, 0.3376], ["Pb", "4e", 0.5, 0.1316, 0.7119]], "relaxed_in": "r²SCAN", "starting_structure": "a calculated one from the Open Quantum Materials Database"}, "ground_state": {"method": "r²SCAN", "program": "dft", "energy_above_hull_meV_per_atom": 0, "magnetic_order": "antiferromagnetic"}, "notes_on_the_results": {"notes": ["The plasma frequency is 2.92 eV along a, 1.65 along b and 1.62 along c, with a root mean square of 2.15. On their own k-mesh, these sums have 1.00 states per eV and atom at the Fermi level.", "The resistivity times λ is 14.6 × 10⁻¹⁶ Ω m² along a, 39.1 along c and 42.3 along b, with a harmonic mean of 25.4."]}, "run_times": {"this_property": ["r²SCAN single point with band energies, 8 runs (18 atoms, 210 k-points, spin-polarised): from 97 s (bands at 42 k-points) to 7.9 min (bands at 320 k-points) on 16 vCPUs (Intel Xeon), summing to 41 min.", "BoltzTraP2, band interpolation and Boltzmann transport, 4 runs (18 atoms): from 7 s (46 bands, 42 irreducible k-points) to 9 s (48 bands, 572 irreducible k-points) on 4 vCPUs (AMD EPYC), summing to 31 s.", "Together these used 11 vCPU-hours."]}}